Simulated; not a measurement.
{"formula": "Pb4SnPoS4", "space_group": "R3m", "property": "relaxed structure and formation energy", "method": {"name": "r²SCAN+rVV10", "program": "dft", "known_error": "On compounds with a large volume per atom in our tests, it missed measured formation enthalpies by 0.06 eV per atom and volumes by 1.7% on average."}, "notes": ["A learned potential took the relaxation's first steps, and DFT finished it. No distortion of lower symmetry was looked for, except any that an order of spins or orbitals brings, so the crystal may be unstable against one.", "The hull is built from a list of measured and predicted phases of these elements, in the same method. Most of those were relaxed by a learned potential and then loosely by DFT, which in a few left the potential's cell as it was.", "Without spin–orbit coupling, which lowers free atoms of Tl, Pb, Bi and Po, the cohesive energy is too high.", "The density takes Po's mass number as 209.", "A label such as Pb1 counts that element's sites, in the structure's order.", "Our list of phases has no other structure of this formula, so none was compared.", "Nearly all the compounds of Po from which the hull is built are copies of like elements' compounds, so a missing competing phase is likelier than usual.", "Polonium has no stable isotope, so this crystal is radioactive.", "Without spin–orbit coupling, the gap in r²SCAN+rVV10 of a compound of Pb, Bi or Po can be far wider than the real one, as it is in PbTe and Bi₂Te₃.", "With spin–orbit coupling a gap in r²SCAN+rVV10 is usually too narrow, so it needn't be nearer the real one than the gap without."], "caution": "Some of these results are doubtful; see the notes after them.", "structure": {"cell": {"a": 4.279, "c": 52.235}, "sites": [["Pb", "3a", 0, 0, 0], ["Pb", "3a", 0, 0, 0.1921], ["Pb", "3a", 0, 0, 0.3972], ["Pb", "3a", 0, 0, 0.7947], ["Sn", "3a", 0, 0, 0.5871], ["Po", "3a", 0, 0, 0.2921], ["S", "3a", 0, 0, 0.0956], ["S", "3a", 0, 0, 0.4932], ["S", "3a", 0, 0, 0.698], ["S", "3a", 0, 0, 0.8907]], "relaxed_in": "r²SCAN+rVV10", "before_relaxation": {"source": "a guess, made by putting other elements into another crystal's structure, with its cell estimated from like compounds, by learned potentials and a fit to DFT's volumes", "space_group": "R3m", "cell": {"a": 4.319, "c": 52.556}, "sites": [["Pb", "3a", 0, 0, 0], ["Pb", "3a", 0, 0, 0.191], ["Pb", "3a", 0, 0, 0.3964], ["Pb", "3a", 0, 0, 0.7937], ["Sn", "3a", 0, 0, 0.5856], ["Po", "3a", 0, 0, 0.2914], ["S", "3a", 0, 0, 0.0952], ["S", "3a", 0, 0, 0.492], ["S", "3a", 0, 0, 0.6981], ["S", "3a", 0, 0, 0.8893]]}}, "values": {"formation_energy_eV_per_atom": -0.537, "energy_above_hull_meV_per_atom": 37, "cohesive_energy_eV_per_atom": 3.6, "band_gap_eV": 0.38, "gap_is_direct": true, "least_direct_gap_eV": 0.38, "density_g_per_cm3": 7.73, "volume_Å3_per_atom": 27.61, "magnetic_order": "none", "formation_energy_with_spin_orbit_eV_per_atom": -0.435, "band_gap_with_spin_orbit_eV": 0.0, "states_at_fermi_level_with_spin_orbit_per_eV_per_atom": null, "dimensions_of_bonding": 3, "is_polar": true, "nearest_neighbours_Å": {"Sn–S": 2.92, "Pb–S": 2.96, "Sn–Po": 3.18}, "neighbours": {"Pb1": "3 S at 2.96 Å and 3 Po at 3.28 Å", "Pb2, Pb3 and Pb4": "6 S at 2.97 to 3.00 Å [PbS₆ octahedron]", "Sn": "3 S at 2.92 Å and 3 Po at 3.18 Å", "Po": "3 Sn at 3.18 Å and 3 Pb at 3.28 Å", "S1, S2 and S3": "6 Pb at 2.96 to 3.00 Å", "S4": "3 Sn at 2.92 Å and 3 Pb at 2.98 Å"}, "lowest_mixture_of_other_formulas": [{"formula": "PbS", "space_group": "Fm-3m", "share_of_atoms": 0.4, "formation_energy_eV_per_atom": -0.671, "structure_is_from": "the Materials Project"}, {"formula": "PbSnS2", "space_group": "Pmc2_1", "share_of_atoms": 0.4, "formation_energy_eV_per_atom": -0.598, "structure_is_from": "the Materials Project"}, {"formula": "PbPo", "space_group": "Fm-3m", "share_of_atoms": 0.2, "formation_energy_eV_per_atom": -0.334}], "energy_above_that_mixture_meV_per_atom": 37}, "notes_on_the_results": {"notes": ["The values with spin–orbit coupling rest on a further run, with no atom moved. All the others leave it out. In our tests on four compounds of Pb, formation energies lay 0.12 eV per atom below measured enthalpies on average without the coupling, and 0.03 below with it. Its states at the Fermi level have no value with spin–orbit coupling, since the mesh of k-points doesn't resolve so few.", "With a gap as narrow as this crystal's, r²SCAN+rVV10 can put the wrong valley lowest, as it does in Ge.", "Through its 3 S, Pb1 shares edges with 3 Pb, and corners with 9 Pb (Pb–S–Pb 92 to 179°). Through its 6 S, Pb2 shares edges with 9 Pb and 3 Sn, and corners with 3 Pb (Pb–S–Pb 180°) and 3 Sn. Through their 6 S, Pb3 and Pb4 each share edges with 12 Pb, and corners with 6 Pb (Pb–S–Pb 179 to 180°). Through its 3 S, Sn shares edges with 3 Pb, and corners with 3 Pb and 6 Sn (Sn–S–Sn 94°). That count leaves out Po.", "The formation energy is relative to fcc Pb, grey Sn, simple cubic Po and orthorhombic S₈.", "The relaxed crystal is itself among the listed phases, one built by analogy with a form of Pb₄SnTeS₄.", "No moments survive from a start with parallel spins.", "The band gap is direct, at the zone-boundary point k = (0.5, 0, 0.5). Here k is in the reciprocal axes of the conventional cell.", "With spin–orbit coupling it has no gap, as the valence and conduction bands overlap by at least 0.08 eV."]}, "run_times": {"relaxation_and_ground_state": ["The learned potential PET-MAD, first guess at the structure, which DFT may not use (10 atoms): 10 s on 4 vCPUs (AMD EPYC).", "r²SCAN+rVV10 single point, 2 runs (10 atoms, 49 k-points): 38 s and 2.2 min (spin-polarised) on 4 vCPUs (Intel Xeon).", "r²SCAN+rVV10 relaxation, 2 runs (10 atoms): 41 s (169 k-points, 4 steps) and 43 s (100 k-points, 8 steps) on 16 vCPUs.", "r²SCAN+rVV10 single point with band energies (10 atoms, 100 k-points, bands at 56 k-points): 25 s on 16 vCPUs (Intel Xeon).", "r²SCAN+rVV10 single point with band energies, 2 runs (10 atoms, 100 k-points): 46 s (bands at 9 k-points) and 68 s (bands at 36 k-points) on 4 vCPUs (Intel Xeon).", "r²SCAN+rVV10+SOC single point with band energies (10 atoms, 49 k-points, bands at 7 k-points): 51 s on 16 vCPUs (Intel Xeon).", "r²SCAN+rVV10+SOC single point with density of states (10 atoms, 100 k-points, 800-point k-mesh for the density of states): 1.9 min on 16 vCPUs (Intel Xeon).", "Together these used 92 vCPU-minutes."]}}